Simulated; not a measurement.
{"formula": "SrInAlS4", "space_group": "Cmcm", "property": "relaxed structure and formation energy", "method": {"name": "r²SCAN+rVV10", "program": "dft", "known_error": "On compounds with a large volume per atom in our tests, it missed measured formation enthalpies by 0.06 eV per atom and volumes by 1.7% on average. Its competing phases and elements may have used any of our builds. Put on one zero, their energies agreed within 0.13 meV per atom in nine of ten, but about one magnetic run in fifty ended in another state."}, "notes": ["A learned potential took the relaxation's first steps, and DFT finished it. No distortion of lower symmetry was looked for, except any that an order of spins or orbitals brings, so the crystal may be unstable against one.", "The hull is built from a list of measured and predicted phases of these elements, in the same method. Most of those were relaxed by a learned potential and then loosely by DFT, which in a few left the potential's cell as it was.", "A label such as S1 counts that element's sites, in the structure's order.", "Our list of phases has no other structure of this formula, so none was compared.", "The gap in r²SCAN+rVV10 is typically 20 to 30% too narrow, by our tests."], "caution": "Some of these results are doubtful; see the notes after them.", "values": {"formation_energy_eV_per_atom": -1.405, "energy_above_hull_meV_per_atom": 97, "cohesive_energy_eV_per_atom": 4.35, "band_gap_eV": 1.93, "gap_is_direct": true, "least_direct_gap_eV": 1.93, "density_g_per_cm3": 3.29, "volume_Å3_per_atom": 25.78, "magnetic_order": "none", "dimensions_of_bonding": 3, "is_polar": false, "nearest_neighbours_Å": {"Al–S": 2.25, "In–S": 2.46, "Sr–S": 2.94}, "neighbours": {"Sr": "6 S at 2.94 Å [SrS₆ octahedron, angles 83 to 97°]", "In": "4 S (2 at 2.46 and 2 at 2.51 Å) [InS₄, with angles of 87, 112 and 117°]", "Al": "4 S (2 at 2.25 and 2 at 2.28 Å) [AlS₄ tetrahedron, angles 98 to 113°]", "S1": "1 Al at 2.25 Å, 1 In at 2.46 Å (Al–S–In 112°) and 1 Sr at 2.94 Å", "S2": "1 Al at 2.28 Å, 1 In at 2.51 Å (Al–S–In 88°) and 2 Sr at 2.94 Å"}, "shortest_distances_of_other_pairs_Å": {"In–Al": 3.32, "Sr–Sr": 3.9}, "lowest_mixture_of_other_formulas": [{"formula": "SrAl2S4", "space_group": "Fddd", "share_of_atoms": 0.5, "formation_energy_eV_per_atom": -1.706, "structure_is_from": "the Materials Project"}, {"formula": "SrIn2S4", "space_group": "Fddd", "share_of_atoms": 0.5, "formation_energy_eV_per_atom": -1.296, "structure_is_from": "the Materials Project"}], "energy_above_that_mixture_meV_per_atom": 97}, "structure": {"cell": {"a": 7.829, "b": 11.825, "c": 7.798}, "sites": [["Sr", "4a", 0, 0, 0], ["In", "4c", 0, 0.3578, 0.25], ["Al", "4c", 0, 0.6383, 0.25], ["S", "8f", 0, 0.2486, 0.518], ["S", "8g", 0.2196, 0.5122, 0.25]], "relaxed_in": "r²SCAN+rVV10", "before_relaxation": {"source": "a calculated one from the Alexandria database", "space_group": "Cmcm", "cell": {"a": 7.92, "b": 11.957, "c": 7.875}, "sites": [["Sr", "4a", 0, 0, 0], ["In", "4c", 0, 0.3585, 0.25], ["Al", "4c", 0, 0.6378, 0.25], ["S", "8f", 0, 0.2494, 0.5184], ["S", "8g", 0.2194, 0.5126, 0.25]]}}, "notes_on_the_results": {"notes": ["In a separate calculation of its elastic constants at 0 K, a strain lowered the structure's energy, so it came out mechanically unstable. These values are for it undistorted.", "Through its 6 S, Sr shares edges with 2 Sr, and corners with 6 In and 6 Al. Through its 4 S, In shares an edge with 1 Al, and corners with 6 Sr and 2 Al. Through its 4 S, Al shares an edge with 1 In, and corners with 6 Sr and 2 In.", "The formation energy is relative to fcc Sr (ferromagnetic in r²SCAN+rVV10, unlike the real metal; the moments lower that metal by about 8 meV per Sr atom), fcc In, fcc Al and orthorhombic S₈.", "No moments survive from a start with parallel spins.", "The band gap is direct, at Γ."]}, "run_times": {"relaxation_and_ground_state": ["The learned potential PET-MAD, first guess at the structure, which DFT may not use (14 atoms): 11 s on 4 vCPUs (Intel Xeon).", "r²SCAN+rVV10 single point (14 atoms, 36 k-points, spin-polarised): 16 s on 4 vCPUs (AMD EPYC).", "r²SCAN+rVV10 single point (14 atoms, 128 k-points): 6 s on 16 vCPUs (AMD EPYC).", "r²SCAN+rVV10 relaxation (14 atoms, 36 k-points, 5 steps): 10 s on 16 vCPUs (AMD EPYC).", "r²SCAN+rVV10 single point with band energies (14 atoms, 36 k-points, bands at 51 k-points): 10 s on 16 vCPUs (AMD EPYC).", "r²SCAN+rVV10 single point with band energies (14 atoms, 36 k-points, bands at 4 k-points): 9 s on 4 vCPUs (AMD EPYC).", "Together these used 9.3 vCPU-minutes."]}}